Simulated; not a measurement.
{"material": "amorphous Ti₀.₈Nd₀.₂O₁.₉ on GaP", "family": "amorphous insulators on silicon, germanium and other cubic channels", "design": {"channel": "GaP", "host": "Ti", "guest": "Nd", "share": 0.2, "nitrogen": 0}, "what": "one periodic stack of amorphous Ti₀.₈Nd₀.₂O₁.₉ and GaP(001), with two interfaces", "formula": "Ga48Nd8Ti32O88P40", "method": "A stack is periodic, with two abrupt interfaces on GaP(001), and has no native oxide, interlayer, hydrogen or fixed charge. Both of the channel's faces end in Ga. The insulator has just enough extra anions to take the electrons of the faces' cut bonds. The insulator was melted and quenched between the faces by the learned potential PET-MAD, with every mass set to 25 u, under restraints that keep the channel whole, its back bonds free of anions, the anions apart and the film unpolarised. Then r²SCAN relaxed it for up to about eight steps at one k-point, with the channel's inner planes held, and lined up the two sides by the potentials at their atoms. The insulator's edges are medians over 6 cells of the glass alone, which PET-MAD quenched and r²SCAN relaxed. They are from PBE0 with 1/ε∞ of exact exchange, in one snapshot of PET-MAD's zero-point and 300 K vibrations. The channel's edges are HSE06's at r²SCAN's lattice, with the valence edge raised as spin–orbit coupling raises r²SCAN's. The code is our DFT code, but for the channel's lattice and spin–orbit shift and the glass's ε∞, which are VASP's.", "check_against_measurements": {"summary": "This method failed its check, against internal photoemission from one group on 12 channels and photoemission from seven groups on silicon. Between channels, a change in the insulator's conduction edge over the channel's valence edge was 0.68 eV off (root mean square), where 0.5 was allowed and predicting no change gives 0.70. A change of insulator was 0.69 eV off for electrons, against 0.64, and 0.87 for holes, against 0.92. Without silica, both were about twice as far off as predicting no change. Against internal photoemission, the conduction edges of insulators other than silica lay 0.5 eV too low on silicon, on average, and 0.5 eV too high on germanium. Barriers for holes were 0.7 eV too high on average, and Al₂O₃'s and HfO₂'s on silicon 0.9 to 2.3 eV too high. Nine of the alloy channels weren't compared, SiGe among them. The channel's gap, which the barrier for electrons subtracts, is unchecked, as are the density, the permittivity and the bonds.", "properties": {}}, "known_limit": "Where our DFT code holds a lanthanide's 4f shell in the core, it uses pslibrary's PAW files with an added f projector. That projector was set by agreement with VASP, so a repeat in VASP isn't wholly independent.", "caveats": ["The potential feels no long-range field, and it sets where the ions near the interface end up, and so the interface's dipole. Melting eight pairs again in r²SCAN moved their mean barriers by up to 0.7 eV, and the standard errors leave that out.", "A stack has a gap if r²SCAN gives it over 0.3 eV at its one k-point. The others are averaged in, and the mean is unsound if they are the majority.", "The learned potential treated Nd as La. DFT has Nd with its 4f shell in the core, so the edges leave out any 4f levels.", "By our own rule, a cell is partly crystallised if its cations' strongest Bragg peak is over half a perfect crystal's. Glassy ones have 0.15 to 0.4 of it, and some lie between.", "The hybrid's gaps of these glasses can miss those of real films by about 2 eV either way. Silica's is 9.9 eV against a measured 8.9 (Afanas'ev and Stesmans, 2000)."], "this_stack": {"electron_barrier_ev": 0.419, "hole_barrier_ev": 2.114, "r2scan_gap_at_one_k_point_ev": 1.828}, "mean_of_all_stacks": {"electron_barrier_ev": 0.307, "hole_barrier_ev": 2.226, "percent_with_a_gap": 100.0}, "partly_crystallised": false, "strongest_bragg_peak_of_the_cations": 0.252, "mean_atom_of_the_channel_faces": {"bonds_to_insulator_anions": 2.062, "bonds_to_insulator_cations": 0.062, "bonds_along_the_face": 0.0, "share_with_under_four_bonds": 0.0}, "largest_force_left_ev_angstrom": 0.283, "quench_ps": 13.8, "structure_from_learned_potential": {"lattice_angstrom": [[10.9, 0.0, 0.0], [0.0, 10.9, 0.0], [0.0, 0.0, 30.809]], "sites_fractional": [["Ga", 0.037, 0.0365, 0.448], ["Ga", 0.2568, 0.2379, 0.4458], ["Ga", 0.987, 0.4657, 0.4422], ["Ga", 0.2674, 0.7681, 0.4479], ["Ga", 0.4839, 0.9743, 0.4372], ["Ga", 0.7383, 0.2746, 0.4454], ["Ga", 0.5371, 0.5358, 0.4385], ["Ga", 0.7384, 0.7483, 0.4364], ["P", 0.1363, 0.3703, 0.3998], ["P", 0.3756, 0.1211, 0.3973], ["P", 0.1307, 0.8827, 0.4027], ["P", 0.3778, 0.6345, 0.4001], ["P", 0.6265, 0.384, 0.3949], ["P", 0.8698, 0.1265, 0.4053], ["P", 0.6233, 0.8727, 0.3932], ["P", 0.885, 0.6245, 0.4004], ["Ga", 0.9988, 0.2474, 0.3567], ["Ga", 0.2492, 0.9996, 0.3535], ["Ga", 0.0062, 0.7542, 0.356], ["Ga", 0.2531, 0.5025, 0.3555], ["Ga", 0.5002, 0.2505, 0.3538], ["Ga", 0.7566, 0.0054, 0.355], ["Ga", 0.4966, 0.7482, 0.3515], ["Ga", 0.7576, 0.5055, 0.353], ["P", 0.125, 0.125, 0.3096], ["P", 0.375, 0.375, 0.3096], ["P", 0.125, 0.625, 0.3096], ["P", 0.375, 0.875, 0.3096], ["P", 0.625, 0.125, 0.3096], ["P", 0.875, 0.375, 0.3096], ["P", 0.625, 0.625, 0.3096], ["P", 0.875, 0.875, 0.3096], ["Ga", 0.0, 0.0, 0.2653], ["Ga", 0.25, 0.25, 0.2653], ["Ga", 0.0, 0.5, 0.2653], ["Ga", 0.25, 0.75, 0.2653], ["Ga", 0.5, 0.0, 0.2653], ["Ga", 0.75, 0.25, 0.2653], ["Ga", 0.5, 0.5, 0.2653], ["Ga", 0.75, 0.75, 0.2653], ["P", 0.125, 0.375, 0.2211], ["P", 0.375, 0.125, 0.2211], ["P", 0.125, 0.875, 0.2211], ["P", 0.375, 0.625, 0.2211], ["P", 0.625, 0.375, 0.2211], ["P", 0.875, 0.125, 0.2211], ["P", 0.625, 0.875, 0.2211], ["P", 0.875, 0.625, 0.2211], ["Ga", 0.0, 0.25, 0.1769], ["Ga", 0.25, 0.0, 0.1769], ["Ga", 0.0, 0.75, 0.1769], ["Ga", 0.25, 0.5, 0.1769], ["Ga", 0.5, 0.25, 0.1769], ["Ga", 0.75, 0.0, 0.1769], ["Ga", 0.5, 0.75, 0.1769], ["Ga", 0.75, 0.5, 0.1769], ["P", 0.125, 0.125, 0.1327], ["P", 0.375, 0.375, 0.1327], ["P", 0.125, 0.625, 0.1327], ["P", 0.375, 0.875, 0.1327], ["P", 0.625, 0.125, 0.1327], ["P", 0.875, 0.375, 0.1327], ["P", 0.625, 0.625, 0.1327], ["P", 0.875, 0.875, 0.1327], ["Ga", 0.0037, 0.9937, 0.0883], ["Ga", 0.251, 0.2509, 0.0879], ["Ga", 0.9967, 0.4996, 0.0839], ["Ga", 0.2502, 0.7488, 0.0889], ["Ga", 0.4992, 0.9997, 0.0885], ["Ga", 0.7549, 0.251, 0.0895], ["Ga", 0.4952, 0.5066, 0.0876], ["Ga", 0.7509, 0.7496, 0.087], ["P", 0.1313, 0.3707, 0.0403], ["P", 0.378, 0.1265, 0.0436], ["P", 0.1252, 0.8646, 0.0429], ["P", 0.3794, 0.6433, 0.042], ["P", 0.6318, 0.3837, 0.0474], ["P", 0.8846, 0.1258, 0.0466], ["P", 0.6209, 0.8738, 0.0434], ["P", 0.8723, 0.6363, 0.0367], ["Ga", 0.029, 0.2157, 0.9986], ["Ga", 0.2547, 0.9913, 0.0027], ["Ga", 0.0298, 0.7328, 0.9898], ["Ga", 0.2427, 0.5268, 0.0021], ["Ga", 0.5291, 0.2372, 0.0062], ["Ga", 0.7415, 0.0149, 0.0074], ["Ga", 0.4973, 0.7846, 0.9874], ["Ga", 0.7165, 0.532, 0.9982], ["Ti", 0.0901, 0.6304, 0.5283], ["O", 0.4121, 0.6927, 0.5686], ["Ti", 0.5566, 0.0736, 0.8396], ["O", 0.7997, 0.5699, 0.6409], ["O", 0.5595, 0.4558, 0.5613], ["O", 0.2022, 0.5532, 0.7709], ["Ti", 0.6802, 0.3111, 0.7281], ["Ti", 0.6063, 0.2304, 0.6109], ["O", 0.4057, 0.0781, 0.802], ["O", 0.8099, 0.9562, 0.956], ["O", 0.3411, 0.7298, 0.8233], ["O", 0.542, 0.215, 0.7387], ["O", 0.7594, 0.473, 0.9441], ["O", 0.6796, 0.0337, 0.7991], ["O", 0.5087, 0.194, 0.5614], ["Ti", 0.1549, 0.2344, 0.6758], ["O", 0.6916, 0.6827, 0.5692], ["O", 0.6631, 0.6204, 0.4688], ["Ti", 0.4048, 0.8416, 0.5377], ["O", 0.2614, 0.2575, 0.7976], ["O", 0.5653, 0.8589, 0.9348], ["Ti", 0.4878, 0.4841, 0.9405], ["O", 0.6978, 0.5628, 0.8273], ["O", 0.4811, 0.9083, 0.851], ["O", 0.6452, 0.1349, 0.9825], ["O", 0.9338, 0.5786, 0.885], ["O", 0.6626, 0.0834, 0.6152], ["Ti", 0.1828, 0.4129, 0.6028], ["Ti", 0.5978, 0.4058, 0.8347], ["Ti", 0.7083, 0.5078, 0.5959], ["O", 0.7855, 0.0746, 0.529], ["Nd", 0.2503, 0.1565, 0.5534], ["O", 0.056, 0.7574, 0.8212], ["O", 0.0321, 0.7386, 0.7305], ["Ti", 0.2028, 0.6524, 0.8263], ["Ti", 0.6895, 0.5899, 0.6864], ["O", 0.1287, 0.562, 0.5813], ["O", 0.6444, 0.2789, 0.4977], ["Ti", 0.377, 0.8824, 0.7958], ["O", 0.1362, 0.1523, 0.4742], ["O", 0.5261, 0.3312, 0.9554], ["O", 0.8774, 0.3531, 0.4663], ["O", 0.5742, 0.4733, 0.7151], ["Nd", 0.6972, 0.8654, 0.7432], ["Ti", 0.298, 0.4273, 0.7931], ["O", 0.1497, 0.6628, 0.885], ["O", 0.0906, 0.3088, 0.5676], ["O", 0.7413, 0.3319, 0.5999], ["O", 0.7516, 0.7182, 0.9024], ["O", 0.9384, 0.7095, 0.5273], ["O", 0.5692, 0.5377, 0.6355], ["O", 0.887, 0.9165, 0.785], ["O", 0.0218, 0.1439, 0.6584], ["O", 0.7138, 0.354, 0.7856], ["Nd", 0.7055, 0.8712, 0.6191], ["O", 0.3558, 0.2479, 0.4953], ["O", 0.4406, 0.1026, 0.8924], ["O", 0.9562, 0.2431, 0.9457], ["O", 0.3338, 0.4134, 0.5656], ["Ti", 0.6157, 0.076, 0.5299], ["O", 0.5654, 0.6093, 0.9746], ["O", 0.6856, 0.0237, 0.8798], ["Nd", 0.039, 0.0538, 0.9094], ["O", 0.6453, 0.7497, 0.6778], ["Ti", 0.9968, 0.7373, 0.8819], ["Ti", 0.7251, 0.8846, 0.9129], ["O", 0.7693, 0.8212, 0.4901], ["O", 0.2504, 0.2393, 0.6273], ["O", 0.559, 0.4903, 0.8873], ["Ti", 0.0836, 0.1613, 0.7742], ["O", 0.0571, 0.5028, 0.4945], ["O", 0.7584, 0.6608, 0.7421], ["O", 0.2122, 0.7186, 0.5012], ["O", 0.5858, 0.2413, 0.8501], ["O", 0.257, 0.4871, 0.8461], ["O", 0.892, 0.9049, 0.8704], ["O", 0.8093, 0.4982, 0.543], ["O", 0.4653, 0.4303, 0.8018], ["O", 0.3599, 0.8954, 0.967], ["O", 0.5541, 0.9244, 0.5505], ["O", 0.8229, 0.9588, 0.6849], ["O", 0.8773, 0.1577, 0.865], ["Ti", 0.4428, 0.421, 0.6816], ["O", 0.1358, 0.0909, 0.9772], ["Ti", 0.4086, 0.9459, 0.9053], ["O", 0.9297, 0.4783, 0.789], ["O", 0.0144, 0.8099, 0.936], ["Ti", 0.8328, 0.022, 0.8279], ["Nd", 0.1226, 0.4435, 0.9063], ["O", 0.1079, 0.5899, 0.9743], ["Ti", 0.4902, 0.3462, 0.5174], ["O", 0.7972, 0.4505, 0.7154], ["Nd", 0.0341, 0.5137, 0.7199], ["Ti", 0.2738, 0.1338, 0.8539], ["Ti", 0.8978, 0.3108, 0.8277], ["Ti", 0.8754, 0.9172, 0.5261], ["O", 0.5752, 0.0578, 0.4759], ["O", 0.1253, 0.0835, 0.8275], ["O", 0.0418, 0.0315, 0.7376], ["O", 0.7863, 0.2009, 0.7069], ["Ti", 0.3786, 0.197, 0.7515], ["O", 0.3969, 0.8634, 0.4731], ["O", 0.0417, 0.34, 0.8451], ["O", 0.2152, 0.229, 0.893], ["O", 0.8786, 0.8936, 0.5821], ["O", 0.2511, 0.9735, 0.8859], ["O", 0.3376, 0.5002, 0.6426], ["Ti", 0.43, 0.5384, 0.5911], ["Nd", 0.8924, 0.3005, 0.5403], ["Ti", 0.7646, 0.5554, 0.8905], ["O", 0.5163, 0.2903, 0.6562], ["O", 0.7834, 0.3827, 0.8666], ["Ti", 0.7741, 0.6534, 0.5216], ["O", 0.9178, 0.1738, 0.7877], ["O", 0.0818, 0.2894, 0.7338], ["Ti", 0.9119, 0.0877, 0.6989], ["O", 0.4881, 0.8593, 0.7571], ["O", 0.0121, 0.966, 0.5014], ["O", 0.2717, 0.1384, 0.7143], ["O", 0.3017, 0.9461, 0.5577], ["O", 0.4526, 0.4631, 0.4812], ["Nd", 0.7373, 0.2367, 0.9212], ["O", 0.1081, 0.4003, 0.6584], ["Ti", 0.0548, 0.8554, 0.7672], ["O", 0.2229, 0.8863, 0.7713], ["O", 0.3225, 0.4855, 0.9486], ["O", 0.3451, 0.3679, 0.7272], ["Ti", 0.7792, 0.5221, 0.7756]]}, "structure_after_r2scan": {"lattice_angstrom": [[10.9, 0.0, 0.0], [0.0, 10.9, 0.0], [0.0, 0.0, 30.809]], "sites_fractional": [["Ga", 0.0386, 0.0371, 0.4503], ["Ga", 0.258, 0.2382, 0.4435], ["Ga", 0.9928, 0.4672, 0.4432], ["Ga", 0.2679, 0.7683, 0.4495], ["Ga", 0.4853, 0.9768, 0.441], ["Ga", 0.7487, 0.2816, 0.4439], ["Ga", 0.537, 0.5366, 0.4426], ["Ga", 0.7435, 0.7488, 0.4374], ["P", 0.1354, 0.3693, 0.3987], ["P", 0.379, 0.1189, 0.3973], ["P", 0.1299, 0.8826, 0.4042], ["P", 0.3776, 0.6324, 0.4021], ["P", 0.6246, 0.3873, 0.3961], ["P", 0.873, 0.1275, 0.4056], ["P", 0.6238, 0.8751, 0.3956], ["P", 0.8867, 0.6239, 0.4008], ["Ga", 0.9991, 0.2476, 0.356], ["Ga", 0.2495, 0.999, 0.354], ["Ga", 0.0062, 0.7541, 0.3561], ["Ga", 0.2537, 0.5026, 0.3554], ["Ga", 0.5014, 0.2508, 0.354], ["Ga", 0.7561, 0.0052, 0.3554], ["Ga", 0.4971, 0.7491, 0.353], ["Ga", 0.7569, 0.5063, 0.3534], ["P", 0.125, 0.125, 0.3096], ["P", 0.375, 0.375, 0.3096], ["P", 0.125, 0.625, 0.3096], ["P", 0.375, 0.875, 0.3096], ["P", 0.625, 0.125, 0.3096], ["P", 0.875, 0.375, 0.3096], ["P", 0.625, 0.625, 0.3096], ["P", 0.875, 0.875, 0.3096], ["Ga", 0.0, 0.0, 0.2653], ["Ga", 0.25, 0.25, 0.2653], ["Ga", 0.0, 0.5, 0.2653], ["Ga", 0.25, 0.75, 0.2653], ["Ga", 0.5, 0.0, 0.2653], ["Ga", 0.75, 0.25, 0.2653], ["Ga", 0.5, 0.5, 0.2653], ["Ga", 0.75, 0.75, 0.2653], ["P", 0.125, 0.375, 0.2211], ["P", 0.375, 0.125, 0.2211], ["P", 0.125, 0.875, 0.2211], ["P", 0.375, 0.625, 0.2211], ["P", 0.625, 0.375, 0.2211], ["P", 0.875, 0.125, 0.2211], ["P", 0.625, 0.875, 0.2211], ["P", 0.875, 0.625, 0.2211], ["Ga", 0.0, 0.25, 0.1769], ["Ga", 0.25, 0.0, 0.1769], ["Ga", 0.0, 0.75, 0.1769], ["Ga", 0.25, 0.5, 0.1769], ["Ga", 0.5, 0.25, 0.1769], ["Ga", 0.75, 0.0, 0.1769], ["Ga", 0.5, 0.75, 0.1769], ["Ga", 0.75, 0.5, 0.1769], ["P", 0.125, 0.125, 0.1327], ["P", 0.375, 0.375, 0.1327], ["P", 0.125, 0.625, 0.1327], ["P", 0.375, 0.875, 0.1327], ["P", 0.625, 0.125, 0.1327], ["P", 0.875, 0.375, 0.1327], ["P", 0.625, 0.625, 0.1327], ["P", 0.875, 0.875, 0.1327], ["Ga", 0.003, 0.9932, 0.0881], ["Ga", 0.2497, 0.2502, 0.0876], ["Ga", 0.9955, 0.4979, 0.0834], ["Ga", 0.2487, 0.7487, 0.0883], ["Ga", 0.4986, 0.9992, 0.088], ["Ga", 0.7537, 0.2508, 0.0892], ["Ga", 0.4945, 0.5063, 0.0874], ["Ga", 0.7501, 0.7488, 0.0865], ["P", 0.1263, 0.3655, 0.0395], ["P", 0.3723, 0.122, 0.0429], ["P", 0.1183, 0.8592, 0.0422], ["P", 0.3744, 0.6389, 0.0408], ["P", 0.6263, 0.3787, 0.0469], ["P", 0.8808, 0.1228, 0.0464], ["P", 0.6189, 0.8711, 0.0429], ["P", 0.865, 0.6291, 0.0358], ["Ga", 0.0218, 0.2095, 0.9969], ["Ga", 0.2451, 0.9881, 0.002], ["Ga", 0.0197, 0.724, 0.9889], ["Ga", 0.2354, 0.5204, 0.0007], ["Ga", 0.5231, 0.232, 0.0056], ["Ga", 0.7387, 0.0123, 0.006], ["Ga", 0.493, 0.7756, 0.9881], ["Ga", 0.7082, 0.5214, 0.9963], ["Ti", 0.0944, 0.6314, 0.5291], ["O", 0.3906, 0.6837, 0.5713], ["Ti", 0.5364, 0.0586, 0.8401], ["O", 0.7801, 0.5682, 0.6432], ["O", 0.5423, 0.4211, 0.5707], ["O", 0.1777, 0.5385, 0.7728], ["Ti", 0.6548, 0.2823, 0.7226], ["Ti", 0.5916, 0.2464, 0.6107], ["O", 0.3828, 0.0609, 0.8035], ["O", 0.8055, 0.9612, 0.953], ["O", 0.3224, 0.7146, 0.8281], ["O", 0.5145, 0.1863, 0.7377], ["O", 0.7473, 0.46, 0.9417], ["O", 0.6586, 0.0202, 0.7989], ["O", 0.4885, 0.1942, 0.5608], ["Ti", 0.1377, 0.2247, 0.6763], ["O", 0.6836, 0.6786, 0.5702], ["O", 0.6704, 0.6198, 0.4694], ["Ti", 0.3769, 0.8327, 0.5381], ["O", 0.239, 0.2409, 0.7996], ["O", 0.5647, 0.8422, 0.9358], ["Ti", 0.4765, 0.4743, 0.9392], ["O", 0.6798, 0.5457, 0.8245], ["O", 0.4616, 0.8944, 0.8532], ["O", 0.6417, 0.1326, 0.9821], ["O", 0.9187, 0.5529, 0.8835], ["O", 0.639, 0.09, 0.6106], ["Ti", 0.1592, 0.4044, 0.6029], ["Ti", 0.5786, 0.3874, 0.8338], ["Ti", 0.6971, 0.5118, 0.5971], ["O", 0.7673, 0.082, 0.5324], ["Nd", 0.2486, 0.1704, 0.5494], ["O", 0.0265, 0.7388, 0.822], ["O", 0.0116, 0.7194, 0.7315], ["Ti", 0.1795, 0.6418, 0.8287], ["Ti", 0.6534, 0.5952, 0.6848], ["O", 0.1115, 0.5562, 0.5822], ["O", 0.6512, 0.2927, 0.4955], ["Ti", 0.3585, 0.8633, 0.7984], ["O", 0.1475, 0.147, 0.475], ["O", 0.5169, 0.3225, 0.9543], ["O", 0.8858, 0.3558, 0.4687], ["O", 0.5177, 0.5165, 0.7171], ["Nd", 0.6801, 0.8539, 0.7431], ["Ti", 0.2731, 0.4116, 0.7955], ["O", 0.1229, 0.649, 0.8857], ["O", 0.0705, 0.3008, 0.5668], ["O", 0.7362, 0.3279, 0.6019], ["O", 0.7624, 0.7109, 0.8974], ["O", 0.939, 0.6928, 0.5257], ["O", 0.5536, 0.5474, 0.6334], ["O", 0.863, 0.9006, 0.7841], ["O", 0.0045, 0.1316, 0.6598], ["O", 0.6745, 0.3374, 0.7817], ["Nd", 0.6854, 0.8714, 0.6184], ["O", 0.358, 0.2611, 0.4918], ["O", 0.416, 0.0914, 0.8926], ["O", 0.9439, 0.2371, 0.9444], ["O", 0.3073, 0.4051, 0.5685], ["Ti", 0.593, 0.0621, 0.5396], ["O", 0.5577, 0.5964, 0.9735], ["O", 0.6683, 0.0096, 0.8791], ["Nd", 0.0171, 0.0421, 0.9091], ["O", 0.623, 0.7582, 0.6771], ["Ti", 0.9635, 0.7245, 0.8821], ["Ti", 0.7176, 0.8768, 0.9124], ["O", 0.7698, 0.8241, 0.491], ["O", 0.2323, 0.2317, 0.6279], ["O", 0.5465, 0.4802, 0.8859], ["Ti", 0.0675, 0.1435, 0.7745], ["O", 0.0855, 0.516, 0.4895], ["O", 0.7353, 0.6493, 0.7403], ["O", 0.2215, 0.7352, 0.5069], ["O", 0.5679, 0.2256, 0.8518], ["O", 0.234, 0.4754, 0.848], ["O", 0.8789, 0.9002, 0.8695], ["O", 0.796, 0.4932, 0.5439], ["O", 0.4388, 0.4112, 0.804], ["O", 0.3543, 0.8912, 0.9675], ["O", 0.5404, 0.908, 0.5552], ["O", 0.802, 0.9446, 0.6837], ["O", 0.8585, 0.1476, 0.8654], ["Ti", 0.4205, 0.421, 0.6866], ["O", 0.1234, 0.082, 0.9755], ["Ti", 0.385, 0.9352, 0.9062], ["O", 0.8958, 0.4513, 0.7817], ["O", 0.9956, 0.7997, 0.9352], ["Ti", 0.8139, 0.0129, 0.8269], ["Nd", 0.1042, 0.4353, 0.9066], ["O", 0.0967, 0.5799, 0.9739], ["Ti", 0.4989, 0.3408, 0.5152], ["O", 0.7345, 0.4326, 0.7103], ["Nd", 0.0231, 0.5008, 0.7226], ["Ti", 0.2512, 0.1227, 0.8557], ["Ti", 0.8803, 0.2984, 0.8258], ["Ti", 0.8571, 0.933, 0.5267], ["O", 0.5535, 0.0626, 0.4846], ["O", 0.1021, 0.0689, 0.8291], ["O", 0.0246, 0.0111, 0.7384], ["O", 0.7732, 0.18, 0.71], ["Ti", 0.3558, 0.1789, 0.753], ["O", 0.3976, 0.8613, 0.4743], ["O", 0.0209, 0.3352, 0.8437], ["O", 0.1891, 0.2207, 0.893], ["O", 0.8578, 0.885, 0.5808], ["O", 0.2278, 0.9628, 0.8882], ["O", 0.3229, 0.4929, 0.6447], ["Ti", 0.4102, 0.5281, 0.5925], ["Nd", 0.8683, 0.2906, 0.5415], ["Ti", 0.7506, 0.5403, 0.8873], ["O", 0.539, 0.3029, 0.6652], ["O", 0.7629, 0.3693, 0.8635], ["Ti", 0.7732, 0.6504, 0.5226], ["O", 0.8998, 0.155, 0.7882], ["O", 0.0613, 0.2753, 0.7359], ["Ti", 0.8989, 0.0672, 0.6994], ["O", 0.4733, 0.8412, 0.761], ["O", 0.9998, 0.9784, 0.5043], ["O", 0.2444, 0.1229, 0.7163], ["O", 0.2941, 0.9566, 0.5561], ["O", 0.4632, 0.4837, 0.4914], ["Nd", 0.7305, 0.2306, 0.9212], ["O", 0.0893, 0.3911, 0.6607], ["Ti", 0.032, 0.8366, 0.7683], ["O", 0.201, 0.8627, 0.7747], ["O", 0.31, 0.4764, 0.947], ["O", 0.3227, 0.3508, 0.7287], ["Ti", 0.7442, 0.5024, 0.7705]]}, "definitions": "The barrier for holes is the channel's valence edge less the insulator's, and that for electrons is the insulator's conduction edge less the channel's. By our own rule, the glass's valence edge passes over one filled level for every 20 anions, which in oxides usually puts it 0.2 to 0.7 eV under the highest, and with nitrogen can put it further. Its conduction edge passes over up to as many empty levels that are spread over fewer than ten atoms.", "run_times": ["r²SCAN and HSE06 on the channel's crystal in our DFT code (8 atoms): 15 s on 16 vCPUs (AMD EPYC).", "melt, quench and vibrations of the glass with PET-MAD, 6 runs (116 atoms): 944 to 1,471 s each on 4 vCPUs (Intel Xeon).", "r²SCAN relaxation of the glass in our DFT code, 6 runs (116 atoms): 334 to 1,720 s each on 16 vCPUs (AMD EPYC, Intel Xeon).", "levels of the glass in our DFT code, once with HSE06 and twice with dielectric-dependent PBE0, 6 runs (116 atoms): 330 to 519 s each on 16 vCPUs (AMD EPYC).", "melt and quench of the insulator on the channel with PET-MAD, 10 runs (216 atoms): 492 to 1,669 s each on 16 vCPUs (AMD EPYC, Intel Xeon).", "r²SCAN relaxation of the stack in our DFT code, 10 runs (216 atoms): 190 to 323 s each on 16 vCPUs (AMD EPYC, Intel Xeon)."]}